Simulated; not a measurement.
{"formula": "Sr4Pd3Bi8", "space_group": "P-4m2", "property": "plasma frequency and Fermi velocity", "method": {"name": "r²SCAN+rVV10", "program": "The DFT code and BoltzTraP2 26.3.1", "known_error": "In our tests on 28 metals, its plasma frequencies missed the measured ones by 13% in the median and were mostly too high, most of all in the magnets Fe and FeSn, at 1.7 and 2.6 times the measured."}, "notes": ["BoltzTraP2 interpolated the bands from 5740 irreducible k-points. The sums over the Fermi surface are at 300 K, without spin–orbit coupling. The plasma frequency is Drude's, unscreened. All electrons are taken to have one mean free path λ, which isn't calculated. Correlations that make electrons heavier are left out."], "values": {"plasma_frequency_eV": 4.6, "rms_fermi_velocity_1e5_m_per_s": 6.44, "resistivity_times_mean_free_path_1e-16_ohm_m2": 17.3, "lowest_plasma_frequency_eV": 1.32, "highest_plasma_frequency_eV": 5.56, "resistivity_times_mean_free_path_along_best_axis_1e-16_ohm_m2": 12.1, "resistivity_times_mean_free_path_along_worst_axis_1e-16_ohm_m2": 120}, "structure": {"cell": {"a": 4.672, "c": 20.531}, "sites": [["Sr", "2g", 0, 0.5, 0.1216], ["Sr", "2g", 0, 0.5, 0.6179], ["Pd", "1a", 0, 0, 0], ["Pd", "1b", 0.5, 0.5, 0], ["Pd", "1c", 0.5, 0.5, 0.5], ["Bi", "2e", 0, 0, 0.2503], ["Bi", "2f", 0.5, 0.5, 0.2512], ["Bi", "2g", 0, 0.5, 0.4368], ["Bi", "2g", 0, 0.5, 0.9284]], "relaxed_in": "r²SCAN+rVV10", "starting_structure": "a calculated one from the Alexandria database"}, "ground_state": {"method": "r²SCAN+rVV10", "program": "dft", "energy_above_hull_meV_per_atom": 72, "magnetic_order": "none"}, "notes_on_the_results": {"notes": ["The plasma frequency is 5.56 eV in the ab plane and 1.32 along c, with a root mean square of 4.60. On their own k-mesh, these sums have 0.58 states per eV and atom at the Fermi level.", "The resistivity times λ is 12.1 × 10⁻¹⁶ Ω m² in the ab plane and 120 along c, with a harmonic mean of 17.3."]}, "run_times": {"this_property": ["r²SCAN+rVV10 single point with band energies, 19 runs (15 atoms, 98 k-points): from 31 s (bands at 30 k-points) to 6.4 min (bands at 1,050 k-points) on 16 vCPUs, summing to 50 min.", "BoltzTraP2, band interpolation and Boltzmann transport, 6 runs (15 atoms): from 4 s (11 bands, 63 irreducible k-points) to 58 s (13 bands, 2,100 irreducible k-points) on 4 vCPUs (AMD EPYC), summing to 1.7 min.", "BoltzTraP2, band interpolation and Boltzmann transport (15 atoms, 13 bands, 5,740 irreducible k-points): 4.7 min on 32 vCPUs (AMD EPYC).", "Together these used 16 vCPU-hours."]}}